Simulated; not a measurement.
{"formula": "WO3", "space_group": "P6_3cm", "property": "band gap under pressure", "method": {"name": "r²SCAN, from cells of slightly less and more volume with the shape and atoms relaxed, at 0 K", "program": "dft", "known_error": "In our tests of r²SCAN on nine mostly stiff crystals without moments, the gap's dE/d ln V was on average 1.0 eV from the measured one and its dE/dP 7 meV per GPa, though a soft crystal's error per GPa can be many times that."}, "notes": ["The slopes leave out spin–orbit coupling, which can change them.", "The remaining notes are on the crystal's structure and ground state.", "The gap in r²SCAN is typically 20 to 30% too narrow, by our tests.", "With spin–orbit coupling a gap in r²SCAN is usually too narrow, so it needn't be nearer the real one than the gap without."], "caution": "Some of these results are doubtful; see the notes after them.", "structure": {"cell": {"a": 7.385, "c": 7.674}, "sites": [["W", "6c", 0.471, 0, 0], ["O", "6c", 0.4969, 0, 0.2303], ["O", "12d", 0.2086, 0.4253, 0.4775]], "relaxed_in": "r²SCAN", "starting_structure": "a calculated one from the Materials Project"}, "values": {"gap_slope_with_pressure_meV_per_GPa": -53.1, "gap_slope_with_log_volume_eV": 7.02, "least_direct_gap_slope_with_log_volume_eV": null, "hydrostatic_bulk_modulus_GPa": 132}, "measured": ["Measured on WO3 (P21/c): bulk modulus 27 GPa."], "ground_state": {"method": "r²SCAN", "program": "dft", "energy_above_hull_meV_per_atom": 11, "band_gap_eV": 2.4, "band_gap_with_spin_orbit_eV": 2.25, "magnetic_order": "none"}, "notes_on_the_results": {"notes": ["With 2% less and more volume (steps of 0.02 in ln V), and the shape and atoms relaxed, the pressure changes by +2.82 and −2.47 GPa, which is a bulk modulus of 132 GPa. Each 1% of volume changes a by 0.25% and c by 0.50%.", "The r²SCAN gap changes by −144 meV when squeezed and by +137 meV when stretched, so dE/d ln V is 7.02 eV and dE/dP is −53.1 meV per GPa.", "The least direct gap changes by −151 meV when squeezed and by +136 meV when stretched. Those make no single slope. The squeezed side alone gives a dE/d ln V of 7.55 eV and the stretched side 6.82, and neither counts as a result.", "Its elastic constants give a hydrostatic bulk modulus of 123 GPa instead, so the modulus and any slopes are rough.", "The remaining notes are on the crystal's structure and ground state.", "The crystal lies 11 meV per atom above another structure of this formula, a measured one (COD 2106293) in space group P-1."]}, "run_times": {"this_property": ["r²SCAN relaxation in a fixed cell, 5 runs (24 atoms, 5×5×5 k-mesh): from 12 s (3 steps) to 20 s (5 steps) on 16 vCPUs (AMD EPYC), summing to 83 s.", "r²SCAN single point with band energies, 3 runs (24 atoms, 3×3×3 k-mesh): from 23 s (bands at 20 k-points) to 24 s (bands at 21 k-points) on 4 vCPUs (AMD EPYC), summing to 71 s.", "Together these used 27 vCPU-minutes."]}}